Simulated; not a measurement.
{"formula": "Cs2RbMn3Cl9", "space_group": "R-3m", "property": "electric field gradients and quadrupole couplings", "method": {"name": "r²SCAN+U+rVV10 (U = 1.7 eV on Mn)", "program": "dft", "known_error": "In our tests on 74 crystals, none a known magnet or with a U, 83 quadrupole couplings lay typically 10% from the measured ones, but small ones can be far off, and in four salts with nearly degenerate d orbitals Fe's Mössbauer splittings were mostly 1.6 to 3 times too large."}, "notes": ["The gradients are for atoms at rest. Vzz is the tensor's principal value of largest size. A coupling is the size of eQVzz/h, for the isotope's tabulated quadrupole moment Q (Stone, IAEA, INDC(NDS)-0833, 2021). A site's number counts its element's sites in the structure's order.", "The gradients are those of the magnetic state, whose order, uneven filling of the orbitals or slight distortion can give a site a gradient or an asymmetry that the structure's symmetry forbids. Where it makes a site's atoms differ, the largest is given. An NQR line leaves out the hyperfine field of that order, which would split it.", "The remaining notes are on the crystal's structure and ground state.", "In our tests on five chlorides and bromides, the gap in r²SCAN with a U was up to 1.5 eV too narrow.", "r²SCAN+U+rVV10 can choose the wrong magnetic order, or give one to a crystal that really has none."], "values": {"sites": {"Cs": {"Vzz_1e21_V_per_m2": 2.3, "asymmetry": 0.0, "isotope": "133Cs", "quadrupole_coupling_size_MHz": 0.19, "highest_NQR_line_MHz": 0.041}, "Rb": {"Vzz_1e21_V_per_m2": 0.58, "asymmetry": 0.0, "isotope": "87Rb", "quadrupole_coupling_size_MHz": 1.87, "highest_NQR_line_MHz": 0.934}, "Mn1": {"Vzz_1e21_V_per_m2": -0.55, "asymmetry": 0.0, "isotope": "55Mn", "quadrupole_coupling_size_MHz": 4.43, "highest_NQR_line_MHz": 1.33}, "Mn2": {"Vzz_1e21_V_per_m2": -0.078, "asymmetry": 0.0, "isotope": "55Mn", "quadrupole_coupling_size_MHz": 0.626, "highest_NQR_line_MHz": 0.188}, "Cl1": {"Vzz_1e21_V_per_m2": 9.56, "asymmetry": 0.1, "Vzz_axis": "towards a neighbouring Mn", "isotope": "35Cl", "quadrupole_coupling_size_MHz": 18.9, "highest_NQR_line_MHz": 9.46}, "Cl2": {"Vzz_1e21_V_per_m2": -5.71, "asymmetry": 0.37, "Vzz_axis": "at right angles to c", "isotope": "35Cl", "quadrupole_coupling_size_MHz": 11.3, "highest_NQR_line_MHz": 5.77}}}, "structure": {"cell": {"a": 7.182, "c": 27.098}, "sites": [["Cs", "6c", 0, 0, 0.22], ["Rb", "3a", 0, 0, 0], ["Mn", "3b", 0, 0, 0.5], ["Mn", "6c", 0, 0, 0.3849], ["Cl", "9e", 0.5, 0, 0], ["Cl", "18h", 0.1612, 0.8388, 0.5572]], "relaxed_in": "r²SCAN+U+rVV10 (U = 1.7 eV on Mn)", "starting_structure": "a calculated one, made by putting other elements into a structure from the Materials Project or the Crystallography Open Database and relaxing it with the learned potential PET-OMat"}, "ground_state": {"method": "r²SCAN+U+rVV10", "program": "dft", "energy_above_hull_meV_per_atom": 2, "magnetic_order": "antiferromagnetic"}, "notes_on_the_results": {"notes": ["By Löwdin's projections, Cl1's p orbital along the axis of Vzz holds 1.81 electrons, and the two across it 1.92 each on average; Cl2's p orbital along the axis of Vzz holds 1.89 electrons, and the two across it 1.85 each on average. These counts move charge from anions to cations, so they compare only between sites with like neighbours, and to about 0.03 electron. In our tests an imbalance of under 0.2 electron followed the gradient poorly."]}, "run_times": {"this_property": ["r²SCAN+U+rVV10 single point with electric field gradients (30 atoms, 64 k-points, spin-polarised): 66 s on 16 vCPUs (Intel Xeon).", "r²SCAN+U+rVV10 single point (30 atoms, 64 k-points, spin-polarised): 28 s on 16 vCPUs (AMD EPYC).", "Together these used 25 vCPU-minutes."]}}